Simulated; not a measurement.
{"formula": "CsMgPO4·6H2O", "space_group": "P6_3mc", "property": "relaxed structure and formation energy", "method": {"name": "r²SCAN+rVV10", "program": "dft", "known_error": "On layered crystals in our tests, it missed measured formation enthalpies by 0.08 eV per atom and volumes by 1.9% on average. Its competing phases and elements may have used any of our builds. Put on one zero, their energies agreed within 0.13 meV per atom in nine of ten, but about one magnetic run in fifty ended in another state."}, "notes": ["The hull is built from a list of measured and predicted phases of these elements, in the same method. Most of those were relaxed by a learned potential and then loosely by DFT, which in a few left the potential's cell as it was.", "The formation energy leaves out zero-point energy, which matters with so much hydrogen.", "A label such as H1 counts that element's sites, in the structure's order.", "The formation energy is relative to bcc Cs, hcp Mg, H₂ molecules, black P (measured enthalpies usually start from red P or else from white P, which lies higher) and O₂ molecules.", "The gap in r²SCAN+rVV10 is typically 20 to 30% too narrow, by our tests."], "structure": {"cell": {"a": 6.8, "c": 12.026}, "sites": [["Cs", "2b", "1/3", "2/3", -0.0049], ["Mg", "2b", "1/3", "2/3", 0.3807], ["H", "6c", 0.116, 0.884, 0.4264], ["H", "6c", 0.1626, 0.8374, 0.5516], ["H", "12d", 0.0195, 0.393, 0.7439], ["P", "2a", 0, 0, 0.2219], ["O", "2a", 0, 0, 0.3503], ["O", "6c", 0.124, 0.876, 0.6805], ["O", "6c", 0.186, 0.814, 0.4722], ["O", "6c", 0.4801, 0.5199, 0.2838]], "relaxed_in": "r²SCAN+rVV10", "before_relaxation": {"source": "a measured one from the Crystallography Open Database", "space_group": "P6_3mc", "cell": {"a": 6.883, "c": 11.919}, "sites": [["Cs", "2b", "1/3", "2/3", 0], ["Mg", "2b", "1/3", "2/3", 0.3782], ["H", "6c", 0.1215, 0.8785, 0.4278], ["H", "6c", 0.175, 0.825, 0.5428], ["H", "12d", 0.01, 0.407, 0.7498], ["P", "2a", 0, 0, 0.222], ["O", "2a", 0, 0, 0.3511], ["O", "6c", 0.122, 0.878, 0.6805], ["O", "6c", 0.1873, 0.8127, 0.4697], ["O", "6c", 0.4771, 0.5229, 0.2791]]}}, "values": {"formation_energy_eV_per_atom": -1.568, "energy_above_hull_meV_per_atom": 0, "cohesive_energy_eV_per_atom": 4.07, "band_gap_eV": 5.57, "gap_is_direct": true, "least_direct_gap_eV": 5.57, "density_g_per_cm3": 2.48, "volume_Å3_per_atom": 9.63, "magnetic_order": "none", "dimensions_of_bonding": 2, "is_polar": true, "nearest_neighbours_Å": {"H–O": 0.99, "P–O": 1.54, "Mg–O": 2.05, "Cs–O": 3.36}, "neighbours": {"Cs": "12 O (3 at 3.36, 6 at 3.42 and 3 at 3.88 Å) [6 more O at 4.10 Å]", "Mg": "6 O (3 at 2.05 and 3 at 2.09 Å) [MgO₆ octahedron, angles 87 to 94°]", "H1, H2 and H3": "1 O at 0.99 Å, facing 1 O at 1.62 to 1.66 Å (O–H···O 178 to 180°)", "P": "4 O at 1.54 Å", "O1 and O2": "1 P at 1.54 Å", "O3": "2 H at 0.99 Å (108° apart), 1 Mg at 2.05 Å and 2 Cs at 3.42 Å", "O4": "2 H at 0.99 Å (106° apart), 1 Mg at 2.09 Å and 2 Cs at 3.36 and 3.88 Å"}, "lowest_mixture_of_other_formulas": [{"formula": "Mg3(PO4)2·8H2O", "space_group": "C2/m", "share_of_atoms": 0.37, "formation_energy_eV_per_atom": -1.732, "structure_is_from": "the Materials Project"}, {"formula": "H2O", "space_group": "R-3", "share_of_atoms": 0.3, "formation_energy_eV_per_atom": -1.067, "structure_is_from": "the Materials Project"}, {"formula": "Cs2HPO4·2H2O", "space_group": "P2_1/c", "share_of_atoms": 0.28, "formation_energy_eV_per_atom": -1.763, "structure_is_from": "the Materials Project"}, {"formula": "Mg(OH)2", "space_group": "P-3m1", "share_of_atoms": 0.05, "formation_energy_eV_per_atom": -1.908, "structure_is_from": "the Materials Project"}], "energy_above_that_mixture_meV_per_atom": -18}, "measured": ["Measured at an unlisted temperature: a = 6.883 Å and c = 11.919 Å (Weil, Acta Crystallographica E, 2008; COD 2218903). The relaxed volume is 1.5% smaller. In the measured cell, the relaxed fractional coordinates put every atom but H within 0.08 Å of its measured place, and every H within 0.18 Å. A measured place of H is often rough, above all where it was found with X-rays, which hardly see H and put it too near the atom that it is bonded to.", "Measured on CsMgPO4(H2O)6 (phase not stated): density 2.43 g/cm³ (298.55 K).", "Measured: volume 9.78 Å³/atom (293 K, diffraction).", "Measured: volume 9.87 Å³/atom (293 K, diffraction)."], "notes_on_the_results": {"notes": ["DFT reaches this structure both by itself and after a learned potential has taken the relaxation's first steps. No distortion of lower symmetry was looked for, except any that an order of spins or orbitals brings, so the crystal may be unstable against one.", "The strongest bonds, judged by their lengths, form layers and separate PO₄ groups, and the shortest contact between those is H–O at 1.62 Å. Between atoms other than H it is O–O at 2.61 Å.", "Another structure of this formula, a measured one (COD 2013391) in space group F-43m, lies 4 meV per atom above the crystal, which counts as a tie, and its volume is about 3% larger.", "The relaxed crystal is itself among the listed phases, and the Materials Project or the COD lists a sample in its space group.", "No moments survive from a start with parallel spins.", "The band gap is direct, at Γ."]}, "run_times": {"relaxation_and_ground_state": ["The learned potential PET-MAD, first guess at the structure, which DFT may not use (50 atoms): 15 s on 4 vCPUs (AMD EPYC).", "r²SCAN+rVV10 single point, 2 runs (50 atoms, 32 k-points, spin-polarised): 13 to 14 s each on 16 vCPUs (AMD EPYC).", "r²SCAN+rVV10 relaxation, 4 runs (50 atoms): from 12 s (18 k-points, 6 steps) to 21 s (32 k-points, 8 steps) on 16 vCPUs (AMD EPYC), summing to 61 s.", "r²SCAN+rVV10 single point with band energies, 2 runs (50 atoms, 32 k-points): 10 s (bands at 8 k-points) and 15 s (bands at 21 k-points) on 16 vCPUs (AMD EPYC).", "Together these used 31 vCPU-minutes."]}}